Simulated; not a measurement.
{"material": "amorphous InGaZnO₄", "defect": "S in place of O", "method": "These results are calculated by density functional theory, in the hybrid HSE06 unless a key names another functional. The film is modelled by 6 periodic cells, with no surface, which were chosen from 8 for a low energy and a wide gap. First the learned potential PET-MAD-S 1.6 quenched them from the melt at about 60 K/ps, with springs to keep hot anions from pairing. r²SCAN then aged each by keeping whichever of over 100 local disturbances lowered it, and r²SCAN+rVV10 relaxed it to zero stress. Plain r²SCAN then relaxed its atoms once more. Each site is a random O atom of a cell. The film only relaxes about the defect, and isn't melted or annealed with it, so an impurity that was there during growth may be bonded otherwise. Our plane-wave PAW DFT code relaxed each charge at fixed volume and spin, first in r²SCAN (500 eV) from distorted starts and from the neighbouring charges' structures, and then in HSE06 (450 eV) from the best of those, at the k-point (¼, ¼, ¼), with Γ too for the band edges. Spin–orbit coupling and zero-point motion are left out. Charged cells have Kumagai and Oba's correction, and vertical levels that of Gake et al., both in our own code, with the film's dielectric constants from perturbation theory in r²SCAN, at Γ in one to three of its cells.", "known_error": "In our tests, mostly on vacancies, H and main-group guests in oxides and nitrides, a site's thermodynamic level in HSE06 moved by 0.05 eV in VASP at the same structures (root mean square), by 0.2 in a cell four times as large, and by 0.2 with 60% more starts, which moved a mean of six sites by 0.1. Most hardly moved, and a few by 1 eV or more. Those starts moved HSE06's vertical levels by 0.4 eV, and formation energies in both HSE06 and r²SCAN by 0.2, apart from two sites in Si₃N₄. Where we compared them, HSE06's gaps of such cells lay from about 1.5 eV under measured ones (SiO₂ and AlN) to about 1 over (Nb₂O₅), so whether a level near an edge is in a real film's gap isn't settled.", "check_against_measurements": "In HSE06, eleven vertical levels in amorphous oxides were 0.9 eV from measured absorption, photoemission and detrapping energies (root mean square), which misses our bar of 0.6, though an absorption also has the attraction that these leave out. The error in a change was 1.2 eV, against 2.1 for predicting none. HSE06's thermodynamic levels in two silicate glasses failed against redox potentials in melts: under 80% of pairs were in order, and changes were worse than predicting none. A melt compensates each charge and these cells don't, and the errors follow the defect's charge, by about 1 eV for each unit.", "definitions": "A level is the Fermi level at which two relaxed charges are equal in energy, whatever barrier lies between them. A vertical level keeps the atoms of its first charge, and has no attraction between electron and hole. Each method's edges are its own highest filled and lowest empty levels of the same cell with nothing added. They can be tail states, and they and the film's own traps can lie on the miscoordinated atoms that a fast quench leaves. U is the level at which a charge gains an electron less that at which it loses one. It is given only at sites where every carrier is on or beside the defect, so its mean needn't be the difference of the mean levels. A carrier counts as spread if under about half of it lies in a sphere of 15 atoms' volume. So small a cell can't hold a shallow, hydrogen-like state. A state with no unpaired electron is spin-restricted. Each method has its own state of each charge, which is the lowest that it found, except that one with a spread carrier has to be 0.7 eV lower to count, and one with a carrier trapped elsewhere 0.5 eV. Charges that weren't tried can be lower, as the film itself can trap further carriers. A bond is any contact within 0.45 Å of the covalent radii's sum that no third atom bridges at over 80°. Formation energies have the Fermi level at the method's own valence edge, and exchange atoms with orthorhombic S₈ and O₂ molecules. They leave out what the glass itself gained, where undoing the defect shows a gain. An atom's spin or share is that in its Voronoi cell.", "charges_tried": ["+2", "+1", "0", "−1"], "site": "6 of 6", "place_angstrom": [4.02, 0.57, 3.37], "bonds_of_the_O_that_was_there_in_r2scan": "Ga at 1.86, Zn at 1.95, In at 2.14 Å", "the_host_cells_atoms_by_number_of_bonds_in_r2scan": {"Ga": {"4": 10, "5": 4, "6": 1}, "In": {"5": 8, "6": 7}, "O": {"3": 29, "4": 31}, "Zn": {"3": 1, "4": 10, "5": 4}}, "structure_before_relaxing_made_from_the_r2scan_host": {"lattice_angstrom": [[10.852, 0.009, 0.116], [0.005, 11.096, 0.023], [0.115, 0.02, 10.898]], "positions_angstrom": {"Ga1": [1.98, 8.16, 0.97], "Ga2": [5.51, 4.21, 3.62], "Ga3": [10.78, 1.68, 2.45], "Ga4": [3.16, 4.22, 8.77], "Ga5": [2.85, 0.72, 4.8], "Ga6": [7.01, 8.14, 6.9], "Ga7": [9.15, 3.21, 10.74], "Ga8": [-0.01, 5.17, 2.72], "Ga9": [3.76, 7.09, 9.47], "Ga10": [5.55, 5.18, 7.57], "Ga11": [4.86, 7.73, 2.02], "Ga12": [4.9, 6.99, 5.09], "Ga13": [1.64, 10.48, 9.37], "Ga14": [3.97, 1.52, 7.95], "Ga15": [0.06, 2.41, 5.04], "In16": [0.74, 5.44, 10.12], "In17": [9.33, 0.13, 10.84], "In18": [3.83, 9.48, 6.91], "In19": [6.89, 8.58, 10.39], "In20": [1.81, 6.89, 6.87], "In21": [9.7, 8.4, 8.48], "In22": [9.42, 7.43, 0.89], "In23": [0.25, 2.29, 8.01], "In24": [10.63, 9.72, 3.07], "In25": [7.03, 9.74, 2.78], "In26": [8.84, 0.07, 5.67], "In27": [7.78, 1.88, 2.81], "In28": [2.65, 11.22, 1.82], "In29": [6.36, 1.34, 10.68], "In30": [6.59, 5.05, 0.94], "O31": [7.24, 0.03, 4.24], "O32": [2.4, 2.44, 8.46], "O33": [6.36, 2.83, 1.26], "O34": [9.89, 6.07, 4.13], "O35": [5.69, 9.21, 1.35], "O36": [6.45, 10.56, 9.72], "O37": [4.61, 5.48, 9.2], "O38": [4.25, 0.77, 0.54], "O39": [7.52, 0.29, 1.38], "O40": [4.84, 8.38, 10.06], "O41": [3.23, 7.75, 5.34], "O42": [2.32, 6.85, 10.66], "O43": [8.4, 1.73, 9.76], "O44": [2.53, 4.11, 10.57], "O45": [-0.14, 0.96, 6.41], "O46": [4.26, 1.05, 6.19], "O47": [8.71, 8.5, 2.8], "O48": [10.74, 3.49, 9.83], "O49": [7.59, 7.55, 8.59], "O50": [2.96, 8.03, 8.11], "O51": [9.97, 6.67, 9.68], "O52": [7.92, 4.44, 10.33], "O53": [2.38, 10.36, 5.8], "O54": [7.41, 1.24, 6.77], "O55": [4.79, 6.08, 1.21], "O56": [9.07, 9.21, 10.45], "O57": [1.63, 5.49, 5.31], "O58": [1.62, 2.02, 1.53], "O59": [10.26, 9.62, 5.09], "O60": [10.41, 0.04, 1.59], "O61": [1.85, 5.41, 2.53], "O62": [0.33, 8.14, 1.71], "O63": [2.05, 2.44, 4.96], "O64": [2.31, 9.88, 11.06], "O65": [9.35, 2.55, 1.52], "O66": [4.03, 3.65, 2.54], "O67": [5.84, 9.59, 6.77], "O68": [3.09, 8.12, 2.42], "O69": [3.36, 10.88, 8.65], "O70": [6.24, 2.58, 4.07], "O71": [5.53, 6.85, 6.8], "O72": [7.85, 7.39, 5.49], "O73": [10.42, 3.55, 6.54], "O74": [10.58, 7.14, 6.85], "O75": [5.79, 7.75, 3.66], "O76": [4.19, 3.95, 7.16], "O77": [1.3, 11.23, 3.43], "O78": [8.48, 9.68, 7.24], "O79": [10.24, 5.44, 1.14], "O80": [9.61, 1.44, 4.08], "O81": [7.25, 4.56, 7.67], "O82": [7.41, 6.98, 0.69], "O83": [0.5, 0.83, 9.68], "O84": [4.46, 5.23, 4.71], "O85": [0.61, 9.52, 8.22], "O86": [7.01, 5.08, 3.0], "O87": [1.76, 5.32, 8.25], "O88": [5.48, 2.07, 8.86], "O89": [0.21, 3.41, 3.37], "Zn90": [6.93, 10.81, 7.91], "Zn91": [4.45, 10.25, 10.31], "Zn92": [3.23, 5.01, 1.14], "Zn93": [7.74, 6.73, 3.68], "Zn94": [10.51, 5.32, 5.87], "Zn95": [1.59, 2.38, 10.54], "Zn96": [7.19, 2.69, 8.01], "Zn97": [9.67, 7.8, 5.23], "Zn98": [2.2, 3.36, 3.05], "Zn99": [2.99, 4.13, 5.66], "Zn100": [5.96, 1.13, 5.34], "Zn101": [0.63, 10.22, 6.4], "Zn102": [4.82, 1.91, 2.2], "Zn103": [8.26, 5.74, 8.96], "Zn104": [2.43, 6.71, 3.83], "S105": [4.02, 0.57, 3.37]}}, "gap_in_hse06_ev": 2.77, "gap_in_r2scan_ev": 1.54, "levels": [{"charges": "+2/+1", "above_valence_edge_in_hse06_ev": 2.37, "below_conduction_edge_in_hse06_ev": 0.39, "above_valence_edge_in_r2scan_ev": 1.16}, {"charges": "+1/0", "above_valence_edge_in_hse06_ev": 0.8, "below_conduction_edge_in_hse06_ev": 1.97, "above_valence_edge_in_r2scan_ev": 0.02}, {"charges": "0/−1", "above_valence_edge_in_hse06_ev": null, "below_conduction_edge_in_hse06_ev": null, "notes_on_hse06": ["Here there is no value, as a carrier is spread over the cell at charge −1."]}, {"charges": "+2/0", "above_valence_edge_in_hse06_ev": 1.59, "below_conduction_edge_in_hse06_ev": 1.18, "above_valence_edge_in_r2scan_ev": 0.59}], "vertical_levels": [{"from_charge": "+1", "to_charge": "0", "above_valence_edge_in_hse06_ev": 2.1, "below_conduction_edge_in_hse06_ev": 0.67}], "u_by_charge_in_hse06_ev": {"+1": -1.58}, "states_in_hse06": [{"charge": "+2", "unpaired_electrons": 0, "carriers": "on or beside the defect", "lowest_of_the_charges_tried_at_fermi_levels": "below 1.59 eV", "formation_energy_in_r2scan_ev": 0.63, "correction_included_in_hse06_ev": 0.69, "bonds_of_the_added_S": "O at 1.62, Ga at 2.28, Zn at 2.40 Å", "new_bonds_between_anions": ["O77–S105 at 1.62 Å"], "other_minima": [{"uncorrected_energy_over_this_in_hse06_ev": 0.21, "unpaired_electrons": 0}], "unpaired_electrons_tried_in_either_method": [0, 2], "starts": {"HSE06": 3, "r²SCAN": 12}, "largest_force_ev_per_angstrom": 0.033, "relaxed_positions_of_atoms_that_moved_over_0.15_angstrom": {"Ga1": [1.88, 8.01, 1.02], "Ga3": [10.6, 1.94, 2.58], "Ga5": [3.2, 1.02, 5.19], "Ga10": [5.55, 5.34, 7.57], "Ga13": [1.71, 10.29, 9.22], "Ga14": [4.06, 1.47, 8.18], "Ga15": [0.13, 2.42, 5.2], "In17": [9.56, 0.04, 10.94], "In22": [9.36, 7.31, 0.76], "In23": [0.3, 2.23, 8.16], "In24": [10.18, 9.49, 2.98], "In25": [6.82, 9.72, 2.89], "In27": [7.51, 1.8, 2.74], "In28": [1.96, 11.18, 1.32], "In29": [6.71, 1.35, 10.57], "O31": [7.39, 0.09, 4.23], "O33": [6.22, 2.69, 1.18], "O38": [3.59, 0.92, 0.21], "O39": [7.65, 0.18, 1.38], "O43": [8.71, 1.62, 9.9], "O45": [-0.03, 0.95, 6.55], "O46": [4.52, 1.32, 6.4], "O47": [8.46, 8.41, 2.61], "O48": [10.86, 3.4, 9.96], "O52": [7.89, 4.27, 10.3], "O53": [2.54, 10.56, 5.82], "O54": [7.58, 1.3, 6.86], "O58": [1.45, 2.08, 1.71], "O59": [10.38, 9.6, 4.99], "O60": [10.67, 0.02, 1.81], "O62": [0.2, 8.05, 1.69], "O64": [2.18, 9.59, 10.9], "O65": [9.16, 2.57, 1.65], "O68": [3.03, 7.82, 2.4], "O72": [7.82, 7.65, 5.33], "O73": [10.5, 3.54, 6.69], "O76": [4.23, 4.09, 7.16], "O77": [3.01, 10.46, 2.91], "O80": [9.93, 1.3, 4.21], "O81": [7.25, 4.72, 7.66], "O82": [7.42, 6.84, 0.34], "O83": [0.71, 0.68, 9.85], "O84": [4.4, 5.3, 4.59], "O85": [0.59, 9.49, 8.05], "O88": [5.6, 2.13, 8.95], "O89": [0.1, 3.51, 3.55], "Zn95": [1.97, 2.3, 10.56], "Zn96": [7.11, 2.87, 7.86], "Zn100": [6.19, 1.23, 5.46], "Zn101": [0.76, 10.25, 6.28], "Zn102": [4.4, 2.01, 1.61], "S105": [4.26, 0.3, 3.29]}}, {"charge": "+1", "unpaired_electrons": 1, "carriers": "on or beside the defect", "formation_energy_in_r2scan_ev": 1.79, "correction_included_in_hse06_ev": 0.22, "bonds_of_the_added_S": "Ga at 2.27, Zn at 2.39, In at 2.62 Å", "atoms_with_most_spin": [{"atom": "O77", "spin": 0.53, "from_the_added_atom_angstrom": 2.6, "bonds": "In at 2.07, Ga at 2.24, In at 2.35 Å"}, {"atom": "S105", "spin": 0.38}], "unpaired_electrons_tried_in_either_method": [1], "starts": {"HSE06": 1, "r²SCAN": 14}, "largest_force_ev_per_angstrom": 0.03, "relaxed_positions_of_atoms_that_moved_over_0.15_angstrom": {"Ga3": [10.64, 1.89, 2.43], "Ga5": [2.9, 0.78, 5.02], "In28": [2.37, 11.27, 1.55], "O38": [4.06, 0.83, 0.37], "O46": [4.31, 1.23, 6.24], "O53": [2.4, 10.49, 6.06], "O60": [10.59, 0.13, 1.64], "O65": [9.21, 2.63, 1.54], "O77": [1.63, 10.94, 3.45], "Zn96": [7.08, 2.79, 7.87], "Zn102": [4.62, 1.95, 1.92], "S105": [4.25, 0.06, 3.34]}}, {"charge": "0", "unpaired_electrons": 0, "lowest_of_the_charges_tried_at_fermi_levels": "above 1.59 eV", "formation_energy_in_r2scan_ev": 1.81, "bonds_of_the_added_S": "Ga at 2.29, Zn at 2.31, In at 2.50 Å", "unpaired_electrons_tried_in_either_method": [0], "starts": {"HSE06": 2, "r²SCAN": 9}, "largest_force_ev_per_angstrom": 0.022, "relaxed_positions_of_atoms_that_moved_over_0.15_angstrom": {"In28": [2.52, 11.24, 1.69], "O38": [4.14, 0.85, 0.36], "O70": [6.38, 2.67, 4.17], "Zn102": [4.72, 1.95, 1.96], "S105": [4.4, 0.11, 3.32]}}, {"charge": "−1", "unpaired_electrons": 1, "carriers": "some spread over the cell", "bonds_of_the_added_S": "Ga at 2.29, Zn at 2.32, In at 2.51 Å", "atoms_with_most_spin": [{"atom": "In23", "spin": 0.03, "from_the_added_atom_angstrom": 6.6, "bonds": "O at 2.11, O at 2.12, O at 2.13, O at 2.21, O at 2.23 Å"}], "unpaired_electrons_tried_in_either_method": [1], "starts": {"HSE06": 3, "r²SCAN": 12}, "largest_force_ev_per_angstrom": 0.018, "relaxed_positions_of_atoms_that_moved_over_0.15_angstrom": {"In28": [2.51, 11.24, 1.7], "O38": [4.13, 0.86, 0.36], "O70": [6.37, 2.68, 4.18], "Zn102": [4.71, 1.96, 1.95], "S105": [4.4, 0.11, 3.32]}}]}